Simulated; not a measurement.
{"formula": "InRuO4", "space_group": "P2_1/c", "property": "electric field gradients and quadrupole couplings", "method": {"name": "r²SCAN", "program": "dft", "known_error": "In our tests on 74 crystals, none a known magnet or with a U, 83 quadrupole couplings lay typically 10% from the measured ones, but small ones can be far off, and in four salts with nearly degenerate d orbitals Fe's Mössbauer splittings were mostly 1.6 to 3 times too large."}, "notes": ["The gradients are for atoms at rest. Vzz is the tensor's principal value of largest size. A coupling is the size of eQVzz/h, for the isotope's tabulated quadrupole moment Q (Stone, IAEA, INDC(NDS)-0833, 2021). A site's number counts its element's sites in the structure's order.", "Spin–orbit coupling is left out, which can move the gradients at and beside In. In our tests it moved some heavy elements' by next to nothing, and Bi's in Bi₂Se₃ by over half.", "The gradients are those of the magnetic state, whose order, uneven filling of the orbitals or slight distortion can give a site a gradient or an asymmetry that the structure's symmetry forbids. Where it makes a site's atoms differ, the largest is given. An NQR line leaves out the hyperfine field of that order, which would split it.", "The remaining notes are on the crystal's structure and ground state.", "r²SCAN can choose the wrong magnetic order, or give one to a crystal that really has none."], "caution": "Some of these results are doubtful; see the notes after them.", "structure": {"cell": {"a": 5.678, "b": 4.74, "c": 5.579, "beta": 110.56}, "sites": [["In", "2a", 0, 0, 0], ["Ru", "2d", 0.5, 0, 0.5], ["O", "4e", 0.1721, 0.1656, 0.377], ["O", "4e", 0.3704, 0.7123, 0.679]], "relaxed_in": "r²SCAN", "starting_structure": "a calculated one from the Alexandria database"}, "values": {"sites": {"In": {"Vzz_1e21_V_per_m2": 12.2, "asymmetry": 0.36, "Vzz_axis": "at 89° to its shortest bond (to O)", "isotope": "115In", "quadrupole_coupling_size_MHz": 228, "highest_NQR_line_MHz": 37.7}, "Ru": {"Vzz_1e21_V_per_m2": -7.31, "asymmetry": 0.33, "isotope": "101Ru", "quadrupole_coupling_size_MHz": 81.3, "highest_NQR_line_MHz": 23.9}, "O1": {"Vzz_1e21_V_per_m2": -7.53, "asymmetry": 0.51, "isotope": "17O", "quadrupole_coupling_size_MHz": 4.66, "highest_NQR_line_MHz": 1.34}, "O2": {"Vzz_1e21_V_per_m2": 7.84, "asymmetry": 0.87, "isotope": "17O", "quadrupole_coupling_size_MHz": 4.85, "highest_NQR_line_MHz": 1.31}}}, "ground_state": {"method": "r²SCAN", "program": "dft", "energy_above_hull_meV_per_atom": 5, "magnetic_order": "antiferromagnetic"}, "notes_on_the_results": {"notes": ["By Löwdin's projections, In's p orbital along the axis of Vzz holds 0.35 electrons, and the two across it 0.40 each on average. These counts move charge from anions to cations, so they compare only between sites with like neighbours, and to about 0.03 electron. In our tests an imbalance of under 0.2 electron followed the gradient poorly.", "Where the asymmetry is near 1, Vzz's sign and axis say little.", "The remaining notes are on the crystal's structure and ground state.", "Without a U, the gap in r²SCAN of a compound with moments on an open d shell can be several times too narrow.", "The ground state leaves out spin–orbit coupling, which is strong on Ru, and can change or remove the moments, and with them the order and any gap."]}, "run_times": {"this_property": ["r²SCAN single point with electric field gradients (24 atoms, 144 k-points, spin-polarised): 38 s on 16 vCPUs (AMD EPYC).", "r²SCAN single point (24 atoms, 144 k-points, spin-polarised): 43 s on 16 vCPUs (AMD EPYC).", "Together these used 22 vCPU-minutes."]}}